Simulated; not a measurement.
{"series": "Fluorite oxides with 2 uncompensated anion vacancies, in a cell of 32 formula units, stress-free", "what_changes": "the host", "about": "These values are gathered from the members' own records, and the series may have further members that aren't given here. A pair of members is compared in the methods that have both. The methods disagree on it if two put it in opposite orders, each by more than any stated margin, and it's otherwise too close to tell if one is within that margin. Signs are counted likewise. A percentage is null where the mean size is within the margin. Agreement between methods doesn't show that they're right.", "quantities": [{"quantity": "the monoclinic (P2₁/c) phase's energy over the polar phase's, in meV per formula unit", "methods_and_checks": ["DFT, from structures that the learned potential PET-MAD proposed. Each semilocal functional has its own relaxations, and any other method is a single point on those of r²SCAN+rVV10. The nearest checks against measurements follow, for r²SCAN+rVV10. The tetragonal phase's energy over the monoclinic's at 0 K, against the heats of that change in hot HfO2 and ZrO2: 28% too high on 2 values (mark 30%); the change is 98% off. This missed our marks. Whether the dopants with which one lab found a high remanent polarisation (Y, La, Sr, Ba, Nd, Sm and Er) favour polar over monoclinic HfO2, at 6.25%, more than those with a low one (Al, Ga, In, Mg, Co and Ni): 42 of 42 pairs go the right way. This met our marks. The order within either group wasn't tested. Which way HfO2's phases move with more Y, Sr, Ba, Mg or Ce, against experiment: 5 of 6 go the right way. This met our marks. The wrong one is Mg's."], "members": [{"member": "HfO2", "r²SCAN+rVV10": -35.2, "r²SCAN": -52.7, "PBEsol": -51.3, "LDA": -41.5, "HSE06": -60.4}, {"member": "Hf0.75Zr0.25O2", "r²SCAN+rVV10": -33.2, "r²SCAN": -49.4, "PBEsol": -47.0, "LDA": -36.1, "HSE06": -57.2}, {"member": "Hf0.5Zr0.5O2", "r²SCAN+rVV10": -28.8, "r²SCAN": -44.8, "PBEsol": -42.8, "LDA": -31.5, "HSE06": -53.4}, {"member": "Hf0.25Zr0.75O2", "r²SCAN+rVV10": -29.2, "r²SCAN": -45.5, "PBEsol": -45.3, "LDA": -33.4, "HSE06": -56.9}, {"member": "ZrO2", "r²SCAN+rVV10": -26.6, "r²SCAN": -42.7, "PBEsol": -43.2, "LDA": -31.1, "HSE06": -53.9}], "agreement": {"margin": 2.0, "all methods": {"on_each_member's_sign": {"agree": 5, "disagree": 0}, "on_each_pair's_order": {"agree": 6, "disagree": 0, "too_close_to_tell": 4}}, "r²SCAN against r²SCAN+rVV10": {"on_each_member's_sign": {"agree": 5, "disagree": 0}, "on_each_pair's_order": {"agree": 8, "disagree": 0, "too_close_to_tell": 2}, "mean_difference": -16.4, "mean_absolute_difference_as_percent_of_the_mean_size": 53.7, "mean_absolute_difference_in_changes_between_members_as_percent_of_their_mean_size": 14.8}, "PBEsol against r²SCAN+rVV10": {"on_each_member's_sign": {"agree": 5, "disagree": 0}, "on_each_pair's_order": {"agree": 6, "disagree": 0, "too_close_to_tell": 4}, "mean_difference": -15.3, "mean_absolute_difference_as_percent_of_the_mean_size": 50.1, "mean_absolute_difference_in_changes_between_members_as_percent_of_their_mean_size": 35.6}, "LDA against r²SCAN+rVV10": {"on_each_member's_sign": {"agree": 5, "disagree": 0}, "on_each_pair's_order": {"agree": 7, "disagree": 0, "too_close_to_tell": 3}, "mean_difference": -4.12, "mean_absolute_difference_as_percent_of_the_mean_size": 13.5, "mean_absolute_difference_in_changes_between_members_as_percent_of_their_mean_size": 40.7}, "HSE06 against r²SCAN+rVV10": {"on_each_member's_sign": {"agree": 5, "disagree": 0}, "on_each_pair's_order": {"agree": 6, "disagree": 0, "too_close_to_tell": 4}, "mean_difference": -25.8, "mean_absolute_difference_as_percent_of_the_mean_size": 84.2, "mean_absolute_difference_in_changes_between_members_as_percent_of_their_mean_size": 46.8}}}, {"quantity": "the tetragonal (P4₂/nmc) phase's energy over the polar phase's, in meV per formula unit", "methods_and_checks": ["DFT, from structures that the learned potential PET-MAD proposed. Each semilocal functional has its own relaxations, and any other method is a single point on those of r²SCAN+rVV10. The nearest checks against measurements follow, for r²SCAN+rVV10. The tetragonal phase's energy over the monoclinic's at 0 K, against the heats of that change in hot HfO2 and ZrO2: 28% too high on 2 values (mark 30%); the change is 98% off. This missed our marks. Whether the dopants with which one lab found a high remanent polarisation (Y, La, Sr, Ba, Nd, Sm and Er) favour polar over monoclinic HfO2, at 6.25%, more than those with a low one (Al, Ga, In, Mg, Co and Ni): 42 of 42 pairs go the right way. This met our marks. The order within either group wasn't tested. Which way HfO2's phases move with more Y, Sr, Ba, Mg or Ce, against experiment: 5 of 6 go the right way. This met our marks. The wrong one is Mg's."], "members": [{"member": "HfO2", "r²SCAN+rVV10": 73.6, "r²SCAN": 75.1, "PBEsol": 69.4, "LDA": 61.9, "HSE06": 69.3}, {"member": "Hf0.75Zr0.25O2", "r²SCAN+rVV10": 57.9, "r²SCAN": 60.4, "PBEsol": 56.3, "LDA": 46.6, "HSE06": 56.9}, {"member": "Hf0.5Zr0.5O2", "r²SCAN+rVV10": 43.5, "r²SCAN": 46.0, "PBEsol": 42.9, "LDA": 30.7, "HSE06": 44.2}, {"member": "Hf0.25Zr0.75O2", "r²SCAN+rVV10": 31.3, "r²SCAN": 34.5, "PBEsol": 31.7, "LDA": 17.4, "HSE06": 33.8}, {"member": "ZrO2", "r²SCAN+rVV10": 18.7, "r²SCAN": 22.5, "PBEsol": 20.1, "LDA": 3.5, "HSE06": 23.3}], "agreement": {"margin": 2.0, "all methods": {"on_each_member's_sign": {"agree": 5, "disagree": 0}, "on_each_pair's_order": {"agree": 10, "disagree": 0}}, "r²SCAN against r²SCAN+rVV10": {"on_each_member's_sign": {"agree": 5, "disagree": 0}, "on_each_pair's_order": {"agree": 10, "disagree": 0}, "mean_difference": 2.7, "mean_absolute_difference_as_percent_of_the_mean_size": 6.0, "mean_absolute_difference_in_changes_between_members_as_percent_of_their_mean_size": 3.9}, "PBEsol against r²SCAN+rVV10": {"on_each_member's_sign": {"agree": 5, "disagree": 0}, "on_each_pair's_order": {"agree": 10, "disagree": 0}, "mean_difference": -0.92, "mean_absolute_difference_as_percent_of_the_mean_size": 3.6, "mean_absolute_difference_in_changes_between_members_as_percent_of_their_mean_size": 9.7}, "LDA against r²SCAN+rVV10": {"on_each_member's_sign": {"agree": 5, "disagree": 0}, "on_each_pair's_order": {"agree": 10, "disagree": 0}, "mean_difference": -13.0, "mean_absolute_difference_as_percent_of_the_mean_size": 28.8, "mean_absolute_difference_in_changes_between_members_as_percent_of_their_mean_size": 7.3}, "HSE06 against r²SCAN+rVV10": {"on_each_member's_sign": {"agree": 5, "disagree": 0}, "on_each_pair's_order": {"agree": 10, "disagree": 0}, "mean_difference": 0.5, "mean_absolute_difference_as_percent_of_the_mean_size": 5.8, "mean_absolute_difference_in_changes_between_members_as_percent_of_their_mean_size": 15.6}}}, {"quantity": "the polar phase's gap, in eV", "methods_and_checks": ["DFT, from structures that the learned potential PET-MAD proposed. Each semilocal functional has its own relaxations, and any other method is a single point on those of r²SCAN+rVV10. The gap counts a defect's level. The nearest checks against measurements follow. The HSE06 gap, against a film of Hf0.5Zr0.5O2: 6% too high on 1 value (mark 10%). This met our marks."], "members": [{"member": "HfO2", "r²SCAN+rVV10": 1.6, "r²SCAN": 1.58, "PBEsol": 1.3, "LDA": 1.28, "HSE06": 2.17}, {"member": "Hf0.75Zr0.25O2", "r²SCAN+rVV10": 1.59, "r²SCAN": 1.58, "PBEsol": 1.26, "LDA": 1.23, "HSE06": 2.22}, {"member": "Hf0.5Zr0.5O2", "r²SCAN+rVV10": 1.73, "r²SCAN": 1.72, "PBEsol": 1.41, "LDA": 1.38, "HSE06": 2.36}, {"member": "Hf0.25Zr0.75O2", "r²SCAN+rVV10": 1.58, "r²SCAN": 1.56, "PBEsol": 1.27, "LDA": 1.25, "HSE06": 2.2}, {"member": "ZrO2", "r²SCAN+rVV10": 1.6, "r²SCAN": 1.58, "PBEsol": 1.28, "LDA": 1.26, "HSE06": 2.22}], "agreement": {"margin": 0.03, "all methods": {"on_each_member's_sign": {"agree": 5, "disagree": 0}, "on_each_pair's_order": {"agree": 4, "disagree": 1, "too_close_to_tell": 5}}, "r²SCAN against r²SCAN+rVV10": {"on_each_member's_sign": {"agree": 5, "disagree": 0}, "on_each_pair's_order": {"agree": 4, "disagree": 0, "too_close_to_tell": 6}, "mean_difference": -0.016, "mean_absolute_difference_as_percent_of_the_mean_size": 1.0, "mean_absolute_difference_in_changes_between_members_as_percent_of_their_mean_size": 9.7}, "PBEsol against r²SCAN+rVV10": {"on_each_member's_sign": {"agree": 5, "disagree": 0}, "on_each_pair's_order": {"agree": 4, "disagree": 0, "too_close_to_tell": 6}, "mean_difference": -0.316, "mean_absolute_difference_as_percent_of_the_mean_size": 19.5, "mean_absolute_difference_in_changes_between_members_as_percent_of_their_mean_size": 22.6}, "LDA against r²SCAN+rVV10": {"on_each_member's_sign": {"agree": 5, "disagree": 0}, "on_each_pair's_order": {"agree": 4, "disagree": 0, "too_close_to_tell": 6}, "mean_difference": -0.34, "mean_absolute_difference_as_percent_of_the_mean_size": 21.0, "mean_absolute_difference_in_changes_between_members_as_percent_of_their_mean_size": 32.3}, "HSE06 against r²SCAN+rVV10": {"on_each_member's_sign": {"agree": 5, "disagree": 0}, "on_each_pair's_order": {"agree": 4, "disagree": 0, "too_close_to_tell": 6}, "mean_difference": 0.614, "mean_absolute_difference_as_percent_of_the_mean_size": 37.9, "mean_absolute_difference_in_changes_between_members_as_percent_of_their_mean_size": 41.9}}}, {"quantity": "the barrier to uniform reversal by the tetragonal structure, in meV per formula unit", "methods_and_checks": ["DFT, from structures that the learned potential PET-MAD proposed. Each semilocal functional has its own relaxations, and any other method is a single point on those of r²SCAN+rVV10. A barrier is its top over the starting state, so it leaves out the larger climb from any lower structure on the way. Barriers have no measured values. The nearest checks against measurements follow, for r²SCAN+rVV10. The steepest slope of a uniform reversal's energy against its polarisation, on the route where it's least, against the coercive fields along c of (111) HfO2 films with Ce, Y or Zr: 7.7 times as large on 5 values (mark 50%). This missed our marks. Films switch by nuclei and moving walls."], "members": [{"member": "HfO2", "r²SCAN+rVV10": 80.4, "r²SCAN": 79.1, "PBEsol": 76.1, "LDA": 75.4, "HSE06": 74.2}, {"member": "Hf0.75Zr0.25O2", "note": "Its own record lists a doubt. In PBEsol the band by the tetragonal structure turns sharply at its highest image, which thus wasn't climbing when the band ended. So that barrier is only that image's height, and may be no saddle's.", "r²SCAN+rVV10": 69.5, "r²SCAN": 68.2, "PBEsol": 66.8, "LDA": 65.2, "HSE06": 65.0}, {"member": "Hf0.5Zr0.5O2", "r²SCAN+rVV10": 64.3, "r²SCAN": 63.2, "PBEsol": 62.7, "LDA": 60.9, "HSE06": 60.2}, {"member": "Hf0.25Zr0.75O2", "r²SCAN+rVV10": 52.6, "r²SCAN": 51.3, "PBEsol": 52.5, "LDA": 50.0, "HSE06": 50.0}, {"member": "ZrO2", "r²SCAN+rVV10": 43.7, "r²SCAN": 42.0, "PBEsol": 44.3, "LDA": 42.2, "HSE06": 41.5}], "agreement": {"margin": 2.0, "all methods": {"on_each_member's_sign": {"agree": 5, "disagree": 0}, "on_each_pair's_order": {"agree": 10, "disagree": 0}}, "r²SCAN against r²SCAN+rVV10": {"on_each_member's_sign": {"agree": 5, "disagree": 0}, "on_each_pair's_order": {"agree": 10, "disagree": 0}, "mean_difference": -1.34, "mean_absolute_difference_as_percent_of_the_mean_size": 2.2, "mean_absolute_difference_in_changes_between_members_as_percent_of_their_mean_size": 1.3}, "PBEsol against r²SCAN+rVV10": {"on_each_member's_sign": {"agree": 5, "disagree": 0}, "on_each_pair's_order": {"agree": 10, "disagree": 0}, "mean_difference": -1.62, "mean_absolute_difference_as_percent_of_the_mean_size": 3.0, "mean_absolute_difference_in_changes_between_members_as_percent_of_their_mean_size": 13.7}, "LDA against r²SCAN+rVV10": {"on_each_member's_sign": {"agree": 5, "disagree": 0}, "on_each_pair's_order": {"agree": 10, "disagree": 0}, "mean_difference": -3.36, "mean_absolute_difference_as_percent_of_the_mean_size": 5.4, "mean_absolute_difference_in_changes_between_members_as_percent_of_their_mean_size": 9.6}, "HSE06 against r²SCAN+rVV10": {"on_each_member's_sign": {"agree": 5, "disagree": 0}, "on_each_pair's_order": {"agree": 10, "disagree": 0}, "mean_difference": -3.92, "mean_absolute_difference_as_percent_of_the_mean_size": 6.3, "mean_absolute_difference_in_changes_between_members_as_percent_of_their_mean_size": 11.0}}}, {"quantity": "the barrier to uniform reversal across the cation planes, in meV per formula unit", "methods_and_checks": ["DFT, from structures that the learned potential PET-MAD proposed. Each semilocal functional has its own relaxations, and any other method is a single point on those of r²SCAN+rVV10. A barrier is its top over the starting state, so it leaves out the larger climb from any lower structure on the way. Barriers have no measured values. The nearest checks against measurements follow, for r²SCAN+rVV10. The steepest slope of a uniform reversal's energy against its polarisation, on the route where it's least, against the coercive fields along c of (111) HfO2 films with Ce, Y or Zr: 7.7 times as large on 5 values (mark 50%). This missed our marks. Films switch by nuclei and moving walls."], "members": [{"member": "HfO2", "r²SCAN+rVV10": 146.4, "r²SCAN": 163.2, "PBEsol": 146.9, "LDA": 137.1, "HSE06": 181.4}, {"member": "Hf0.75Zr0.25O2", "r²SCAN+rVV10": 139.2, "r²SCAN": 156.2, "PBEsol": 140.0, "LDA": 129.8, "HSE06": 174.7}, {"member": "Hf0.5Zr0.5O2", "r²SCAN+rVV10": 127.4, "r²SCAN": 143.7, "PBEsol": 129.4, "LDA": 119.3, "HSE06": 163.6}, {"member": "Hf0.25Zr0.75O2", "note": "Its own record lists a doubt. ", "r²SCAN+rVV10": 120.6, "r²SCAN": 136.9, "PBEsol": 122.9, "LDA": 112.8, "HSE06": 156.9}, {"member": "ZrO2", "r²SCAN+rVV10": 109.4, "r²SCAN": 125.4, "PBEsol": 112.8, "LDA": 102.5, "HSE06": 147.0}], "agreement": {"margin": 2.0, "all methods": {"on_each_member's_sign": {"agree": 5, "disagree": 0}, "on_each_pair's_order": {"agree": 10, "disagree": 0}}, "r²SCAN against r²SCAN+rVV10": {"on_each_member's_sign": {"agree": 5, "disagree": 0}, "on_each_pair's_order": {"agree": 10, "disagree": 0}, "mean_difference": 16.5, "mean_absolute_difference_as_percent_of_the_mean_size": 12.8, "mean_absolute_difference_in_changes_between_members_as_percent_of_their_mean_size": 2.7}, "PBEsol against r²SCAN+rVV10": {"on_each_member's_sign": {"agree": 5, "disagree": 0}, "on_each_pair's_order": {"agree": 10, "disagree": 0}, "mean_difference": 1.8, "mean_absolute_difference_as_percent_of_the_mean_size": 1.4, "mean_absolute_difference_in_changes_between_members_as_percent_of_their_mean_size": 7.9}, "LDA against r²SCAN+rVV10": {"on_each_member's_sign": {"agree": 5, "disagree": 0}, "on_each_pair's_order": {"agree": 10, "disagree": 0}, "mean_difference": -8.3, "mean_absolute_difference_as_percent_of_the_mean_size": 6.5, "mean_absolute_difference_in_changes_between_members_as_percent_of_their_mean_size": 7.0}, "HSE06 against r²SCAN+rVV10": {"on_each_member's_sign": {"agree": 5, "disagree": 0}, "on_each_pair's_order": {"agree": 10, "disagree": 0}, "mean_difference": 36.1, "mean_absolute_difference_as_percent_of_the_mean_size": 28.1, "mean_absolute_difference_in_changes_between_members_as_percent_of_their_mean_size": 6.5}}}, {"quantity": "the barrier on the lowest free path found, in meV per formula unit", "methods_and_checks": ["DFT, from structures that the learned potential PET-MAD proposed. Each semilocal functional has its own relaxations, and any other method is a single point on those of r²SCAN+rVV10. A barrier is its top over the starting state, so it leaves out the larger climb from any lower structure on the way. On a free path the rows of atoms needn't reverse in step, so its barrier depends on the cell's size. The main method is r²SCAN+rVV10. The other methods have only the saddle that is highest in the main one. Barriers have no measured values. The nearest checks against measurements follow, for r²SCAN+rVV10. The steepest slope of a uniform reversal's energy against its polarisation, on the route where it's least, against the coercive fields along c of (111) HfO2 films with Ce, Y or Zr: 7.7 times as large on 5 values (mark 50%). This missed our marks. Films switch by nuclei and moving walls."], "members": [{"member": "HfO2", "note": "Its own record lists a doubt. ", "r²SCAN": 64.8, "PBEsol": 58.4, "LDA": 57.5, "HSE06": 70.6}, {"member": "Hf0.75Zr0.25O2", "r²SCAN+rVV10": 55.1, "r²SCAN": 59.6, "PBEsol": 53.6, "LDA": 52.6, "HSE06": 65.4}, {"member": "Hf0.5Zr0.5O2", "r²SCAN+rVV10": 52.1, "r²SCAN": 57.3, "PBEsol": 51.2, "LDA": 49.8, "HSE06": 63.8}, {"member": "Hf0.25Zr0.75O2", "note": "Its rows are in step at its top. Its own record lists a doubt. In r²SCAN and LDA no saddle was found near the free path's top, so it has no value there.", "r²SCAN+rVV10": 50.1, "PBEsol": 49.7, "HSE06": 48.4}, {"member": "ZrO2", "note": "Its own record lists a doubt. In r²SCAN and LDA no saddle was found near the free path's top, so it has no value there.", "r²SCAN+rVV10": 43.2, "PBEsol": 43.8, "HSE06": 41.1}]}, {"quantity": "the polarisation that reverses by the tetragonal structure, in μC/cm²", "methods_and_checks": ["DFT, from structures that the learned potential PET-MAD proposed. Each semilocal functional has its own relaxations, and any other method is a single point on those of r²SCAN+rVV10. The nearest checks against measurements follow, for r²SCAN+rVV10. The polarisation by the tetragonal route, against spontaneous ones inferred from Y-doped HfO2 films: 12% off on 3 values (mark 20%). This met our marks. That polarisation, against √3 times the remanent one of (111) HfO2 films with Ce, Y or Zr: 2.1 times as large on 5 values (mark 20%); the changes are 46% off; 2 of 2 go the right way. This missed our marks. A remanent value counts only the part of a film that is polar and switches."], "members": [{"member": "HfO2", "r²SCAN+rVV10": 55.3, "r²SCAN": 53.2, "PBEsol": 55.8, "LDA": 58.3}, {"member": "Hf0.75Zr0.25O2", "r²SCAN+rVV10": 55.1, "r²SCAN": 53.0, "PBEsol": 55.8, "LDA": 58.4}, {"member": "Hf0.5Zr0.5O2", "r²SCAN+rVV10": 55.9, "r²SCAN": 53.8, "PBEsol": 56.5, "LDA": 59.1}, {"member": "Hf0.25Zr0.75O2", "r²SCAN+rVV10": 55.6, "r²SCAN": 53.6, "PBEsol": 56.5, "LDA": 58.8}, {"member": "ZrO2", "r²SCAN+rVV10": 55.6, "r²SCAN": 53.7, "PBEsol": 56.8, "LDA": 58.9}], "agreement": {"margin": 0.3, "all methods": {"on_each_member's_sign": {"agree": 5, "disagree": 0}, "on_each_pair's_order": {"agree": 4, "disagree": 0, "too_close_to_tell": 6}}, "r²SCAN against r²SCAN+rVV10": {"on_each_member's_sign": {"agree": 5, "disagree": 0}, "on_each_pair's_order": {"agree": 4, "disagree": 0, "too_close_to_tell": 6}, "mean_difference": -2.04, "mean_absolute_difference_as_percent_of_the_mean_size": 3.7, "mean_absolute_difference_in_changes_between_members_as_percent_of_their_mean_size": 26.3}, "PBEsol against r²SCAN+rVV10": {"on_each_member's_sign": {"agree": 5, "disagree": 0}, "on_each_pair's_order": {"agree": 4, "disagree": 0, "too_close_to_tell": 6}, "mean_difference": 0.78, "mean_absolute_difference_as_percent_of_the_mean_size": 1.4, "mean_absolute_difference_in_changes_between_members_as_percent_of_their_mean_size": 89.5}, "LDA against r²SCAN+rVV10": {"on_each_member's_sign": {"agree": 5, "disagree": 0}, "on_each_pair's_order": {"agree": 4, "disagree": 0, "too_close_to_tell": 6}, "mean_difference": 3.2, "mean_absolute_difference_as_percent_of_the_mean_size": 5.8, "mean_absolute_difference_in_changes_between_members_as_percent_of_their_mean_size": 36.8}}}, {"quantity": "the polarisation that reverses across the cation planes, in μC/cm²", "methods_and_checks": ["DFT, from structures that the learned potential PET-MAD proposed. Each semilocal functional has its own relaxations, and any other method is a single point on those of r²SCAN+rVV10. The nearest checks against measurements follow, for r²SCAN+rVV10. The polarisation by the tetragonal route, against spontaneous ones inferred from Y-doped HfO2 films: 12% off on 3 values (mark 20%). This met our marks. That polarisation, against √3 times the remanent one of (111) HfO2 films with Ce, Y or Zr: 2.1 times as large on 5 values (mark 20%); the changes are 46% off; 2 of 2 go the right way. This missed our marks. A remanent value counts only the part of a film that is polar and switches."], "members": [{"member": "HfO2", "r²SCAN+rVV10": 66.9, "r²SCAN": 68.3, "PBEsol": 66.5, "LDA": 66.0}, {"member": "Hf0.75Zr0.25O2", "r²SCAN+rVV10": 66.5, "r²SCAN": 67.9, "PBEsol": 66.0, "LDA": 65.5}, {"member": "Hf0.5Zr0.5O2", "r²SCAN+rVV10": 65.5, "r²SCAN": 67.0, "PBEsol": 65.1, "LDA": 64.6}, {"member": "Hf0.25Zr0.75O2", "r²SCAN+rVV10": 65.0, "r²SCAN": 66.5, "PBEsol": 64.6, "LDA": 64.2}, {"member": "ZrO2", "r²SCAN+rVV10": 64.5, "r²SCAN": 65.9, "PBEsol": 64.1, "LDA": 63.6}], "agreement": {"margin": 0.3, "all methods": {"on_each_member's_sign": {"agree": 5, "disagree": 0}, "on_each_pair's_order": {"agree": 10, "disagree": 0}}, "r²SCAN against r²SCAN+rVV10": {"on_each_member's_sign": {"agree": 5, "disagree": 0}, "on_each_pair's_order": {"agree": 10, "disagree": 0}, "mean_difference": 1.44, "mean_absolute_difference_as_percent_of_the_mean_size": 2.2, "mean_absolute_difference_in_changes_between_members_as_percent_of_their_mean_size": 4.8}, "PBEsol against r²SCAN+rVV10": {"on_each_member's_sign": {"agree": 5, "disagree": 0}, "on_each_pair's_order": {"agree": 10, "disagree": 0}, "mean_difference": -0.42, "mean_absolute_difference_as_percent_of_the_mean_size": 0.6, "mean_absolute_difference_in_changes_between_members_as_percent_of_their_mean_size": 3.2}, "LDA against r²SCAN+rVV10": {"on_each_member's_sign": {"agree": 5, "disagree": 0}, "on_each_pair's_order": {"agree": 10, "disagree": 0}, "mean_difference": -0.9, "mean_absolute_difference_as_percent_of_the_mean_size": 1.4, "mean_absolute_difference_in_changes_between_members_as_percent_of_their_mean_size": 6.3}}}]}